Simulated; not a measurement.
{"formula": "BaVSe3", "space_group": "P6_3/mmc", "property": "optical response and colour of a metal", "method": {"name": "r²SCAN", "program": "dft", "known_error": "In our tests on 21 metals, its reflectance near 633 nm missed the measured one by 4 percentage points in the median, but by 19 to 28 in copper, TiN and AuAl₂, and in an earlier test by 38 in VN."}, "notes": ["The spectrum is that of independent particles, without local fields or spin–orbit coupling. The free electrons' damping isn't calculated, but taken as 0.1 eV. The transitions between bands are smeared by 0.1 eV, and their lifetimes, which would smooth peaks and dips, are left out.", "A reflectance is a flat surface's at normal incidence, and the colour is that of its mirror reflection in daylight. They and ε are means over polarisations. The film is free-standing and has that mean ε, and the sunlight is AM1.5G. The sphere is far smaller than the wavelength, and a value for a range is a mean over photon energy.", "These are the figures of the magnetic order that is given, and can change much with that order. The plasma energy and colour can be far off if the moments are false.", "The lowest plasmon is taken as the first energy at which ε₁ rises through zero with an ε₂ under 2, or under 5 if that zero is sharp. The strongest peak of energy loss can lie far higher. Over 8 eV ε₁ often grazes zero, so the plasmon can be many eV wide, and another zero could have counted. Its energy hasn't been tested against measurement.", "The remaining notes are on the crystal's structure and ground state.", "A real form can lie above another if it is made at high pressure or temperature. DFT can also misrank two forms, as r²SCAN puts rutile above anatase, and hcp Co above bcc.", "Without a U, r²SCAN can turn an insulating sulfide or selenide with moments into a metal, as r²SCAN did GaV₄S₈ in our tests, though most such metals had no gap in HSE06 either.", "r²SCAN can give a metal moments that are too large, or that the real one lacks, and can choose the wrong order."], "structure": {"cell": {"a": 6.983, "c": 6.024}, "sites": [["Ba", "2c", "1/3", "2/3", 0.25], ["V", "2a", 0, 0, 0], ["Se", "6h", 0.8333, 0.6666, 0.25]], "relaxed_in": "r²SCAN", "starting_structure": "a measured one from the Crystallography Open Database"}, "values": {"unscreened_plasma_energy_of_free_electrons_eV": 1.62, "polarisation_of_plasmon_and_onset": "none, as they are those of the mean ε", "lowest_plasmon_eV": 14.75, "interband_onset_eV": null, "reflectance_percent": {"450 nm": 28, "550 nm": 27, "633 nm": 23, "650 nm": 22}, "permittivity_at_633_nm": {"ε1": 6.8, "ε2": 3.4}, "interband_ε2": {"0.5 eV": 24, "0.75 eV": 9.5, "1 eV": 10, "1.25 eV": 4.2, "1.5 eV": 2.6, "2 eV": 3.5, "3 eV": 7.4, "5 eV": 6.6}, "colour_CIELAB": {"L*": 58, "a*": -5, "b*": -4, "C*": 6}, "sunlight_absorbed_by_an_opaque_piece_percent": 69, "daylight_through_a_10_nm_film_percent": 60, "width_of_hyperbolic_range_eV": 0.0, "absorption_of_a_small_sphere_in_water_um2_per_um3": {"400 to 700 nm": 9.5, "700 to 1350 nm": 12}, "mean_interband_ε2_from_800_to_2500_nm": 8.4}, "ground_state": {"method": "r²SCAN", "program": "dft", "energy_above_hull_meV_per_atom": 21, "magnetic_order": "ferromagnetic"}, "notes_on_the_results": {"notes": ["The free electrons' plasma energy is 1.62 eV (1.6 across c and 1.7 along c). The mean ε₁ first rises through zero at 1.26 eV, but with an ε₂ of 4.3 that is too damped to count as a plasmon. With such a loss a zero counts only if its width is under a fifth of its energy, and this one's width is 0.57 eV. The lowest zero that is sharp, or has little loss, is the plasmon at 14.75 eV.", "Up to 8 eV, the mean ε₂ of the transitions between bands has local peaks of 7.4 at 3.2 eV and 7.0 at 5.5 eV. It is already over 1 at 0.3 eV, the lowest energy that is looked at, so no onset is given. A clear window, in which it stays under 1 just above the plasmon, is looked for only where the plasmon lies under 5 eV.", "Between 0.5 and 5 eV, a small sphere of it in water absorbs with its most prominent peak at 1.24 eV, where its cross-section for each volume is 17 μm² per μm³ and ε is −2.8 + 5.7i for the polarisation that absorbs most. By 5 eV that cross-section has risen further, to 44. The sphere's plasmon needs ε₁ near −3.5 and a small ε₂.", "From 6.28 eV to 6.89 eV, ε₁ is negative for one polarisation and positive for another, and that is the widest of several such stretches. But to count as hyperbolic it has to be larger in size than ε₂ in both, and no such range is 0.05 eV wide. Within that stretch it comes nearest at 6.48 eV, where ε is −0.72 + 5.5i across c and 0.67 + 5.3i along c.", "The remaining notes are on the crystal's structure and ground state.", "Another structure of this formula, one from the Materials Project in space group Cmc2_1, lies 15 meV per atom below the crystal."]}, "run_times": {"this_property": ["r²SCAN single point with independent-particle optics (10 atoms, 384 k-points, 91 empty bands, spin-polarised): 48 min on 4 vCPUs (AMD EPYC)."]}}